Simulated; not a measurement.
{"formula": "CrF3", "space_group": "R-3c", "property": "relaxed structure and ground state", "method": {"name": "r²SCAN0", "program": "dft", "in_general": "The crystal is relaxed with density functional theory in a plane-wave PAW code, using r²SCAN0, a hybrid of r²SCAN with a quarter of exact exchange, with spin. DFT starts from a learned potential's guess (PET-MAD or PET-OMat) where that lies near the starting structure, and from the starting structure too where the guess goes far. A few collinear magnetic orders are tried wherever a moment survives, and the relaxation keeps the starting symmetry unless such an order lowers it. All this is at 0 K, for perfectly ordered crystals, without zero-point energy, spin–orbit coupling, a Hubbard U or long-range dispersion forces. Here r²SCAN relaxes each crystal first and searches its magnetic orders. r²SCAN0 then relaxes it again on a coarser k-mesh, and its energy is corrected to the usual mesh by the change that r²SCAN shows between the two. In HSE06, where we tested it, that leaves an error of about 2 meV per atom in an insulator, and up to 20 in a metal. Where both functionals give a crystal no moments and a gap of over 0.15 eV, and r²SCAN shows that the coarser mesh displaces its structure, that is corrected in the same way."}, "values": {"volume_Å3_per_atom": 11.83, "density_g_per_cm3": 3.83, "formation_energy_eV_per_atom": -3.338, "band_gap_eV": 7.01, "least_direct_gap_eV": 7.01, "magnetic_order": "antiferromagnetic", "net_spin_moment_μB_per_formula_unit": 0.0, "largest_atomic_spin_moment_μB": 2.43}, "structure": {"cell": {"a": 4.987, "c": 13.176}, "sites": [["Cr", "6b", 0, 0, 0], ["F", "18e", 0.3868, 0, 0.25]], "relaxed_in": "r²SCAN0", "starting_structure": "a measured one from the Crystallography Open Database", "before_relaxation": {"space_group": "R-3c", "cell": {"a": 4.986, "c": 13.214}, "sites": [["Cr", "6b", 0, 0, 0], ["F", "18e", 0.3847, 0, 0.25]]}}, "measured": ["Measured at an unlisted temperature: a = 4.986 Å and c = 13.214 Å (Acta Crystallographica B, 2004; COD 2102652). The relaxed volume is 0.2% smaller. In the measured cell, the relaxed fractional coordinates put every atom within 0.01 Å of its measured place."], "notes_on_the_results": {"notes": ["Relaxed CrF₃: space group R-3c, 8 atoms in the primitive cell, 11.83 Å³ per atom, 3.83 g/cm³", "Neighbours: Cr has 6 F at 1.90 Å [CrF₆ octahedron]. F has 2 Cr at 1.90 Å (145° apart). The shortest Cr–Cr distance is 3.62 Å.", "Formation energy: −3.338 eV per atom, from antiferromagnetic bcc Cr (space group Im-3m) and F₂ molecules.", "Magnetism: antiferromagnetic, with no net moment. Spins are opposed in all of the Cr–Cr pairs at 3.62 Å and in none at 4.99 Å. The spins form alternating (001) layers, 2.2 Å apart. The pairs that F bridges at over 140° are Cr–F–Cr at 3.62 Å (145°), all opposed. The moments within atomic spheres, whose radii are about 0.4 of each atom's shortest bond and so grow with it, are Cr ±2.43 μB. r²SCAN searched the magnetic orders from seven collinear starts, and its best with opposed spins was then relaxed in r²SCAN0, as were parallel spins. In r²SCAN0 it lies 13.9 meV per Cr below them. In r²SCAN itself, the best order with opposed spins lies 12.6 meV per Cr below parallel spins.", "r²SCAN had relaxed the crystal to 11.70 Å³ per atom.", "Band gap (r²SCAN0): 7.01 eV, direct, at the zone-boundary point k = (0, 0.5, 1). On this structure r²SCAN's gap is 2.99 eV, and direct. Here k is in the reciprocal axes of the conventional cell."]}, "run_times": {"this_calculation": ["The learned potential PET-OMat, first guess at the structure, which DFT may not use (8 atoms): 12 s on 4 vCPUs (Intel Xeon).", "r²SCAN single point, 14 runs: from 4 s (8 atoms, 108 k-points, spin-polarised) to 13 s (8 atoms, 432 k-points, spin-polarised) on 4 vCPUs, summing to 1.7 min.", "r²SCAN relaxation, 2 runs (8 atoms, spin-polarised, 7 steps): 5 s (100 k-points) and 7 s (108 k-points) on 4 vCPUs (AMD EPYC).", "r²SCAN0 single point, 2 runs (8 atoms, 50 k-points, spin-polarised): 7 s each on 16 vCPUs (AMD EPYC).", "PBEsol+U single point, 2 runs (8 atoms, 3×3×3 k-mesh, spin-polarised): 2 s each on 4 vCPUs (AMD EPYC).", "r²SCAN0 single point, 2 runs (8 atoms, 50 k-points, spin-polarised): 13 to 38 s each on 16 vCPUs.", "r²SCAN0 relaxation, 2 runs (8 atoms, 50 k-points, spin-polarised, 8 steps): 32 to 77 s each on 16 vCPUs.", "r²SCAN single point with band energies, 2 runs (8 atoms, 432 k-points, spin-polarised): 4 s (bands at 68 k-points) and 5 s (bands at 146 k-points) on 16 vCPUs (AMD EPYC).", "r²SCAN0 single point with band energies (8 atoms, 108 k-points, bands at 2 k-points, spin-polarised): 14 s on 16 vCPUs (AMD EPYC).", "Together these used 61 vCPU-minutes."]}}